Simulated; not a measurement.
{"formula": "Ba3Fe2RuO9", "space_group": "P6_3mc", "property": "magnetic moments under pressure", "method": {"name": "r²SCAN+U (U = 2.5 eV on Fe), from cells of slightly less and more volume with the shape and atoms relaxed, at 0 K", "program": "dft", "known_error": "In our tests of r²SCAN on three strongly magnetic metals, the net moment's fall with pressure was within 12% of the measured one in two of them, but three times too small in YFe₂, and in 29 crystals whose d ln m/d ln V was 1 or more, another meta-GGA found no magnetic order in half, and typically differed by a factor of two in the rest."}, "notes": ["The remaining notes are on the crystal's structure and ground state.", "r²SCAN+U can choose the wrong magnetic order, or give one to a crystal that really has none."], "caution": "The crystal's structure or ground state is in some doubt; see the notes after the results.", "structure": {"cell": {"a": 5.742, "c": 14.094}, "sites": [["Ba", "2a", 0, 0, 0], ["Ba", "2b", "1/3", "2/3", 0.1564], ["Ba", "2b", "1/3", "2/3", 0.8409], ["Fe", "2a", 0, 0, 0.2418], ["Fe", "2b", "1/3", "2/3", 0.6044], ["Ru", "2b", "1/3", "2/3", 0.4091], ["O", "6c", 0.1711, 0.8289, 0.3352], ["O", "6c", 0.1657, 0.8343, 0.6698], ["O", "6c", 0.485, 0.515, 0.4956]], "relaxed_in": "r²SCAN+U (U = 2.5 eV on Fe)", "starting_structure": "a guess, made by putting other elements into another crystal's structure, and relaxing or resizing it with learned potentials"}, "values": {"log_moment_slope_with_log_volume": 0.02, "hydrostatic_bulk_modulus_GPa": 126}, "ground_state": {"method": "r²SCAN+U", "program": "dft", "energy_above_hull_meV_per_atom": 0, "magnetic_order": "antiferromagnetic", "kind_of_order_is_decided_in_this_method": false}, "notes_on_the_results": {"notes": ["With 2% less and more volume (steps of 0.02 in ln V), and the shape and atoms relaxed, in the same magnetic order, the pressure changes by +2.66 and −2.40 GPa, which is a bulk modulus of 126 GPa. Each 1% of volume changes a by 0.34% and c by 0.33%.", "The integral of the spin density's size, which is 0.74 μB per atom, changes by −0.03% when squeezed and by +0.03% when stretched, so d ln m/d ln V is 0.02.", "The remaining notes are on the crystal's structure and ground state.", "The magnetic order is undecided, since the lowest states are too close to rank with confidence.", "Against the structure on which the magnetic orders were first compared, the lowest one's relaxation shifts atoms by up to 0.06 Å.", "The ground state's Fermi level lies about 0.1 eV below a gap of about 0.7 eV, with 2 holes between them for every 30 atoms.", "The crystal comes out as a metal with its U, which suits insulators: a U favours moments, and an order of charges or orbitals that would open a gap can be missed.", "The ground state leaves out spin–orbit coupling, which is strong on Ru, and can change or remove the moments, and with them the order and any gap."]}, "run_times": {"this_property": ["r²SCAN+U relaxation in a fixed cell, 5 runs (30 atoms, 324 k-points, spin-polarised): from 1.7 min (4 steps) to 3.0 min (6 steps) on 16 vCPUs (AMD EPYC), summing to 12 min."]}}